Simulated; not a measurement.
{"material": "amorphous Ge₁₉As₁₇S₃₃Se₃₁", "nominal_atomic_percent": {"As": 17.0, "Ge": 19.0, "S": 33.0, "Se": 31.0}, "how_its_cells_were_made": "A learned potential (a NEP) cooled 6 melts of about 100 atoms (starting temperature 1200 K) at 0.7 K/ps, under 0.3 GPa, and another, PET-MAD, annealed them. VASP, in r²SCAN+rVV10 without spin, then relaxed each glass's atoms and volume at 0 K. The melts were cooled under a load, which was chosen to bring six trial glasses near their measured densities. So fast a quench leaves more disorder than a real glass has, and the composition may really crystallise or unmix.", "cell": "Number 3 of 6. One cell's values scatter about the glass's.", "atoms_in_the_cell": {"As": 16, "Ge": 18, "S": 32, "Se": 30}, "structure": {"method": "A learned potential's quench, last relaxed in r²SCAN+rVV10 by our DFT code.", "cubic_cell_side_angstrom": 14.016, "positions_angstrom": {"As": [[8.16, 8.4, 5.25], [6.63, 4.12, 2.16], [11.36, 9.62, 8.92], [11.34, 13.23, 2.07], [1.81, 4.56, 5.1], [1.32, 0.49, 0.03], [13.07, 12.08, 11.53], [4.35, 2.77, 0.26], [5.43, 8.08, 3.2], [3.46, 0.68, 2.75], [9.35, 4.08, 0.09], [8.71, 11.18, 0.16], [11.35, 4.25, 12.65], [11.21, 6.24, 9.46], [13.74, 3.22, 5.7], [2.68, 7.94, 1.0]], "Ge": [[5.74, 13.55, 10.11], [3.03, 9.9, 5.59], [5.2, 3.06, 5.54], [10.44, 9.77, 2.87], [8.57, 4.92, 10.9], [10.18, 6.58, 2.82], [0.53, 3.07, 12.25], [0.68, 11.34, 8.11], [8.76, 12.81, 11.34], [13.91, 8.68, 12.83], [13.32, 7.96, 2.09], [8.65, 12.2, 8.1], [1.96, 12.57, 4.97], [8.28, 1.18, 6.3], [5.97, 11.03, 12.46], [11.26, 1.74, 3.95], [6.33, 2.75, 8.88], [1.51, 5.71, 11.27]], "S": [[0.28, 4.09, 10.3], [2.77, 2.69, 1.95], [12.19, 6.95, 3.72], [8.88, 6.38, 9.28], [8.62, 6.32, 4.35], [13.05, 2.97, 3.55], [6.31, 1.12, 5.25], [0.62, 7.73, 10.93], [4.23, 7.57, 9.7], [7.0, 9.64, 3.72], [7.91, 10.74, 11.35], [10.73, 4.73, 1.75], [5.18, 4.56, 3.87], [12.9, 7.13, 0.06], [1.36, 0.04, 3.41], [8.24, 1.67, 8.49], [9.58, 8.26, 1.46], [10.09, 13.03, 9.6], [1.34, 7.5, 2.81], [4.43, 12.15, 11.3], [10.19, 3.35, 10.89], [7.24, 0.37, 11.53], [6.64, 12.05, 0.34], [11.76, 7.67, 7.82], [1.76, 1.22, 11.96], [12.25, 10.08, 12.29], [1.16, 10.53, 4.5], [5.18, 4.9, 0.61], [1.62, 4.75, 13.31], [9.08, 13.1, 6.12], [10.11, 9.51, 5.05], [6.44, 12.29, 8.39]], "Se": [[10.14, 1.27, 1.9], [3.0, 2.37, 5.87], [1.69, 6.01, 6.82], [6.06, 7.87, 10.87], [12.65, 10.27, 2.24], [11.42, 4.21, 8.17], [6.23, 1.82, 1.47], [6.02, 4.43, 7.29], [6.48, 3.84, 10.98], [8.72, 6.12, 12.95], [3.49, 13.58, 0.53], [12.02, 13.51, 4.34], [9.85, 2.79, 5.52], [3.47, 5.54, 9.97], [9.06, 9.87, 8.1], [12.57, 2.29, 13.29], [1.54, 9.85, 0.05], [5.4, 8.78, 12.96], [4.25, 11.93, 5.17], [2.34, 9.67, 7.87], [12.22, 5.02, 6.12], [4.06, 7.8, 5.2], [1.11, 11.48, 10.46], [9.22, 11.84, 2.5], [12.46, 11.05, 7.33], [1.12, 13.42, 7.03], [4.12, 9.65, 1.95], [10.09, 12.99, 13.25], [13.95, 12.53, 13.73], [4.46, 1.29, 9.19]]}}, "density": {"method": "The volume that VASP's r²SCAN+rVV10 gave after the learned potential's quench.", "known_error": "It was about 4% under the measured density in 32 chalcogenide glasses and films.", "g_per_cm3": 3.56}, "thermal_conductivity": {"method": "Calculated by the harmonic theory of Allen and Feldman, in r²SCAN+rVV10 without spin, by our plane-wave PAW DFT code. That relaxed the cell's atoms again at its volume, to 0.003 eV/Å, and found its force constants by perturbation theory, at 300 eV and Γ. They were interpolated to 4×4×4 wavevectors, with the long-ranged forces of the Born charges. A mode's diffusivity sums its couplings to the others by the heat flux, and we gave that sum's delta function a Gaussian's standard deviation of 0.53 meV, which is four spacings of the lower half of the modes. The modes have Bose–Einstein statistics, and the structure is frozen at every temperature. Anharmonicity, the long free paths of sound waves, any electrons' heat and a film's interfaces are left out.", "known_error": "It usually reads low, and it failed its check on changes. For about 35 chalcogenide glasses and films at room temperature, it gave a median of about 0.75 of the measured value, and 0.6 to 1.15 for eight in ten. Most bulk selenides read about 0.7, as did Ge₂Sb₂Te₅, the best-measured film, while one laboratory's films and two Te-rich glasses mostly read high. It followed the changes among bulk Ge–Ga–Se glasses, but among like tellurides it did worse than assuming none. Other temperatures are unchecked, and many such glasses soften or crystallise below 600 K.", "at_300_k_w_per_m_k": 0.153, "along_x_y_and_z_at_300_k_w_per_m_k": [0.154, 0.147, 0.158], "by_temperature_w_per_m_k": {"100 K": 0.134, "150 K": 0.144, "200 K": 0.149, "250 K": 0.151, "300 K": 0.153, "400 K": 0.155, "500 K": 0.155, "600 K": 0.156}}, "dielectric_response": {"method": "Perturbation theory in r²SCAN+rVV10 by our DFT code, on one shifted k-point, with the ions' part from the harmonic modes at Γ. One soft mode can dominate that part in a cell.", "known_error": "These weren't checked against measurements, and defect levels in a quenched cell's gap can inflate them. In 99 chalcogenide cells the electronic constant was a median 6% above that of a method in VASP, and the static one 9%.", "electronic_dielectric_constant": 6.05, "static_dielectric_constant": 8.83, "mean_born_charges_e": {"As": 1.58, "Ge": 2.61, "S": -1.3, "Se": -1.02}}, "run_times": ["r²SCAN+rVV10 relaxation, perturbation theory with a field and Allen–Feldman sums in our DFT code (96 atoms): 718 s on 16 vCPUs (AMD EPYC)."]}